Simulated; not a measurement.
{"material": "A free film of wurtzite (P6₃mc) ZnO with (0001) faces, 6 layers of cations thick, in a 2×2 cell, at its crystal's own lattice, with 2 × (F⁻ added on the polarisation's positive face and H⁺ added on its negative one) in the cell", "series": ["A free film of a compound in the phase wurtzite (P6₃mc) with (0001) faces, 6 layers of cations thick, in a 2×2 cell, at its crystal's own lattice, with 2 × (F⁻ added on the polarisation's positive face and H⁺ added on its negative one) in the cell. What changes is the compound.", "A free film of wurtzite (P6₃mc) ZnO with (0001) faces, 6 layers of cations thick, in a 2×2 cell, at its crystal's own lattice. What changes is what cancels the polarisation's bound charge.", "A free film of wurtzite (P6₃mc) ZnO with (0001) faces, in a 2×2 cell, at its crystal's own lattice, with 2 × (F⁻ added on the polarisation's positive face and H⁺ added on its negative one) in the cell. What changes is the thickness.", "A free film of wurtzite (P6₃mc) ZnO with (0001) faces, 6 layers of cations thick, in a 2×2 cell, at its crystal's own lattice, with n × (F⁻ added on the polarisation's positive face and H⁺ added on its negative one) in the cell. What changes is the number n."], "method": "Plane-wave PAW DFT in VASP 6.6.1, with static nuclei and a 600 eV cutoff, on a neutral periodic film of Zn24O24F2H2 with 14 Å of vacuum and a dipole correction. It was cut from the crystal's r²SCAN+rVV10 structure (indexed on a cell of 3.231, 3.231 and 5.200 Å at 90.0°, 90.0° and 120.0°), with a face of 6.461 × 6.461 Å at 60.0°. Energies are on a 3×3 k-mesh. Levels are on a 3×3 one with Γ, which can miss a band's edge, and so are HSE06's energies, as differences from r²SCAN+rVV10's. One-shot HSE06 is HSE06's energy and levels on r²SCAN+rVV10's orbitals, without self-consistency. There is no vibrational energy, substrate or electrode. The learned potential PET-MAD, with an electrostatic term of ours, relaxed 798 arrangements of a face on 1 cut of the crystal, with the inside held, and then 12 whole films. With its steps, r²SCAN+rVV10 relaxed 1 structure. No larger cell was searched, and no other phase unless the film fell into it. Its cations were cut only as they can be in the face's smallest cell. Every atom was free, with no symmetry. The other functionals' values are single points on that structure and on its crystal's. By our own marks, a film keeps its phase if at most a twentieth of its middle layers' bonds break, as few are new, and as vectors they lie within 0.28 Å of the crystal's on average. A bond that moves by over 1.2 Å counts as broken.", "known_errors": ["We have no measured energy for this sort of ending.", "The crystals' ionisation energies in HSE06, one-shot or self-consistent, against 9 from photoemission on oxides and GaN: 7% off on average (our mark is 10%), and 3 are too large in size; the changes between them are 71% off (mark 50%), and 24 of 27 go the right way. This missed our marks.", "A search with twice the effort, from another seed, found a lower form, by over 0.02 J/m², in 3 of 34 films with an ending or moved ions that keep their phase. The largest gain was 0.09 J/m², or 8% of their mean surface energy.", "The records give the forms so found, but a film with no such start may have missed as much.", "With hydrogen on the faces, the levels depend on which of several nearly tied arrangements is lowest. In 33 of our first 94 watered films with several forms, those within 0.1 eV of each other differed by over 0.5 eV in the vacuum's step, and by up to 1.9 eV, or 30% of an ionisation energy.", "In PBEsol, Quantum ESPRESSO's energies for each area differ from VASP's by 1.1% on average, in 82 of our bare films.", "On average over the 27 of our bare ZnO films that had both, one-shot HSE06 differs from self-consistent HSE06 by 0.4% in the energy for each area, +0.32 eV (+5.0%) in the ionisation energy and +0.09 eV (+3.4%) in the gap."], "doubts": ["Some of these results are doubtful; see the notes after them."], "thickness_at_the_crystal's_density_nm": 1.56, "r²SCAN+rVV10_phase": "Of the 48 bonds that its middle has as cut, it has broken 0, and it has made 0 new. As vectors they lie 0.05 Å from the crystal's. The coordination there is 4.0. So it keeps its phase.", "energies": {"about": "The film's energy over that of its crystal and the gases, for the area of its two faces, so it's their mean. The cell takes up 2 HF, as free molecules at 0 K.", "surface_energy_J_per_m2": {"r²SCAN+rVV10": 0.455, "r²SCAN": 0.317, "PBEsol": 0.325, "LDA": 0.37, "one-shot HSE06": 0.268, "spread_as_percent_of_the_main_value": 41}, "the_compound's_usual_phase": "wurtzite (P6₃mc)", "the_film's_energy_over_that_phase's_crystal_and_the_gases_meV_per_cation": {"r²SCAN+rVV10": 85.6, "r²SCAN": 59.6, "PBEsol": 61.1, "LDA": 69.6, "one-shot HSE06": 50.4}, "energy_of_the_change_from_the_bare_film_eV": {"for": "each pair of charges", "r²SCAN+rVV10": -3.467, "r²SCAN": -3.462, "PBEsol": -3.004, "LDA": -2.917, "methods_agree_on_the_sign": "yes"}}, "r²SCAN+rVV10_stress": {"about": "The film's stress beyond its crystal's, as the mean of its two faces. It's positive where a face would shrink, and x is along the cell's first axis.", "surface_stress_N_per_m": {"xx": 1.05, "yy": 0.94, "xy": 0.08}}, "r²SCAN+rVV10_polarisation": {"the_crystal's_bound_charge_by_formal_charges": "1.92 e on each face of the cell (85 μC/cm²), positive on the top", "opposite_charge_of_the_moved_ions_e": 2, "cations'_mean_shift_against_the_anions_along_x_y_and_the_normal_A": {"in_the_crystal": [0.0, 0.0, 0.624], "in_the_film's_middle": [0.0, -0.002, 0.644]}, "about_that_shift": "The film's is the crystal's, plus the mean change in each middle cation's offset from the centre of the 5 anions that are its nearest in the unstrained crystal.", "that_shift_in_the_middle_along_the_crystal's_as_percent_of_it": 103}, "levels_eV": {"the_top's_vacuum_over_the_bottom's": {"r²SCAN+rVV10": 2.09, "r²SCAN": 2.1, "PBEsol": 2.14, "LDA": 2.19}, "about_the_edges": "Against the vacuum beside each face. The film's own edges are its last filled and first empty levels, wherever in the film they lie. The crystal's edges are those of the bulk, placed by the mean potential at the middle layers' cations, so they leave out surface states and confinement.", "the_film's_own_edges": {"r²SCAN+rVV10": {"top": {"ionisation_energy": 6.84, "electron_affinity": 5.5}, "bottom": {"ionisation_energy": 4.75, "electron_affinity": 3.41}, "gap": 1.34}, "one-shot HSE06": {"top": {"ionisation_energy": 7.9, "electron_affinity": 5.21}, "bottom": {"ionisation_energy": 5.81, "electron_affinity": 3.12}, "gap": 2.7}}, "the_crystal's_edges": {"r²SCAN+rVV10": {"top": {"ionisation_energy": 6.93, "electron_affinity": 5.74}, "bottom": {"ionisation_energy": 4.84, "electron_affinity": 3.65}, "gap": 1.18}, "one-shot HSE06": {"top": {"ionisation_energy": 7.99, "electron_affinity": 5.41}, "bottom": {"ionisation_energy": 5.9, "electron_affinity": 3.32}, "gap": 2.58}}}, "r²SCAN+rVV10_structure": {"about": "Coordinations are Hoppe's effective ones, with their weighted bond lengths. An anion's charge is Bader's, with its hydrogens'. A face's anions are those down to 1.2 Å under its outer layer of cations.", "space_group_within_0.05_A": "P1", "its_cut_leaves_two_like_faces": false, "the_crystal": {"coordination": 4.0, "bond_A": 1.969, "bader_charge_e": 1.27, "anions": ["8 O on 4 cations at 1.97 Å, -1.27 e"]}, "layers_of_cations_from_the_top": {"coordination": [4.3, 4.0, 4.0, 4.0, 4.0, 3.8], "bond_A": [2.02, 1.975, 1.972, 1.971, 1.972, 1.956], "bader_charge_e": [1.32, 1.27, 1.27, 1.27, 1.27, 1.26]}, "spacings_between_them_A": [2.604, 2.606, 2.609, 2.607, 2.614], "their_changes_from_the_crystal's_percent": [0.1, 0.2, 0.3, 0.3, 0.5], "each_face's_anions_and_any_foreign_ones_inside": {"top": ["2 F on 3 cations at 2.15 Å, -0.77 e", "4 O on 4 cations at 1.98 Å, -1.25 e"], "bottom": ["2 O on 3 cations at 1.89 Å, -1.25 e", "2 OH on 3 cations at 2.05 Å, -0.65 e"]}, "cell_A": [[6.461, 0.0, 0.0], [3.231, 5.596, 0.0], [0.0, 0.0, 29.8]], "fractional_positions": {"F": "0.4825 0.5355 0.7658; 0.9825 0.5356 0.7658", "Zn": "0.8196 0.3615 0.7292; 0.3196 0.3615 0.7292; 0.3406 0.8192 0.7208; 0.8406 0.8193 0.7208; 0.1672 0.1664 0.6421; 0.6671 0.1663 0.6421; 0.6667 0.6672 0.6331; 0.1667 0.6671 0.6331; 0.8366 0.3281 0.5512; 0.3365 0.3279 0.5512; 0.3327 0.8358 0.5492; 0.8325 0.8357 0.5491; 0.1685 0.6646 0.4631; 0.6680 0.6638 0.4629; 0.6675 0.1670 0.4623; 0.1667 0.1664 0.4622; 0.8331 0.8304 0.3758; 0.3329 0.3309 0.3753; 0.3356 0.8329 0.3751; 0.8354 0.3333 0.3744; 0.1799 0.6772 0.2886; 0.6801 0.1765 0.2886; 0.6581 0.6555 0.2863; 0.1586 0.1548 0.2863", "O": "0.1694 0.1619 0.7096; 0.6694 0.1619 0.7096; 0.6635 0.6734 0.6980; 0.1636 0.6734 0.6979; 0.8376 0.3256 0.6174; 0.3375 0.3256 0.6173; 0.3293 0.8421 0.6149; 0.8292 0.8421 0.6148; 0.1692 0.6628 0.5291; 0.6690 0.6627 0.5290; 0.6665 0.1683 0.5281; 0.1663 0.1682 0.5280; 0.8347 0.8317 0.4416; 0.3345 0.8316 0.4412; 0.3342 0.3327 0.4410; 0.8341 0.3325 0.4404; 0.1663 0.6647 0.3536; 0.6668 0.1636 0.3535; 0.6680 0.6665 0.3533; 0.1688 0.1653 0.3533; 0.3359 0.3330 0.2667; 0.8361 0.8328 0.2666; 0.8371 0.3340 0.2662; 0.3371 0.8338 0.2659", "H": "0.3375 0.3351 0.2343; 0.8380 0.8344 0.2342"}}, "notes_on_the_results": {"doubts": ["The bare film that its change counts from is only metastable, 0.14 J/m² over one that has left the phase, in r²SCAN+rVV10."]}, "run_times": ["a crystal's r²SCAN+rVV10 relaxation in VASP, with steps from PET-MAD (4 atoms): 283 s on 8 vCPUs (AMD EPYC).", "a search of the faces with the learned potential PET-MAD, 5 runs (12 to 52 atoms): 148 to 314 s each on 16 vCPUs (AMD EPYC, Intel Xeon).", "a film's r²SCAN+rVV10 relaxation in VASP, with steps from PET-MAD (52 atoms): 1,425 s on 32 vCPUs (AMD EPYC).", "relaxations with the learned potential PET-MAD, 2 runs (12 to 52 atoms): 30 s each on 8 vCPUs (AMD EPYC, Intel Xeon).", "a film's single points in VASP, in r²SCAN+rVV10, r²SCAN, PBEsol and the LDA, with Bader's charges by critic2 (52 atoms): 921 s on 32 vCPUs (Intel Xeon).", "a film's one-shot HSE06 single point in VASP, after one in r²SCAN+rVV10 (52 atoms): 1,263 s on 16 vCPUs (AMD EPYC).", "a crystal's single points in VASP, in r²SCAN+rVV10, r²SCAN, PBEsol and the LDA, with Bader's charges by critic2 (16 atoms): 358 s on 16 vCPUs (Intel Xeon).", "a crystal's one-shot HSE06 single point in VASP, after one in r²SCAN+rVV10 (16 atoms): 521 s on 16 vCPUs (AMD EPYC).", "a crystal's single points in VASP, in r²SCAN+rVV10, r²SCAN, PBEsol and the LDA, with Bader's charges by critic2, 2 runs (4 atoms): 164 to 258 s each on 8 vCPUs (AMD EPYC).", "a crystal's one-shot HSE06 single point in VASP, after one in r²SCAN+rVV10 (4 atoms): 370 s on 8 vCPUs (AMD EPYC).", "a film's r²SCAN+rVV10 relaxation in VASP, with steps from PET-MAD, 10 runs (12 atoms): 324 to 2,549 s each on 8 vCPUs (AMD EPYC, Intel Xeon).", "a film's single points in VASP, in r²SCAN+rVV10, r²SCAN, PBEsol and the LDA, with Bader's charges by critic2 (12 atoms): 905 s on 8 vCPUs (AMD EPYC).", "a film's r²SCAN+rVV10 single point in VASP, as a triplet (12 atoms): 965 s on 8 vCPUs (AMD EPYC).", "a molecule's r²SCAN+rVV10 relaxation in VASP, and its single points in the other functionals (2 atoms): 496 s on 16 vCPUs (AMD EPYC)."]}